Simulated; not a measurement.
{"formula": "Sr3Co(CN)3", "space_group": "P6_3/m", "property": "lattice thermal conductivity", "of": {"temperature_K": 600}, "method": {"name": "the phonons' Boltzmann equation with three-phonon, four-phonon and isotope scattering, and wave-like tunnelling between branches, on forces from r²SCAN", "program": "The DFT code, phono3py 4.13 and FourPhonon 1.3, with our own scripts for the force constants", "known_error": "In our tests near 300 K, some in PBEsol, crystals that were too anharmonic for this method or had imaginary modes came out at 0.3 to 4 times the measured value."}, "notes": ["The crystal is taken as perfectly ordered, and any mixing of its elements on one kind of site, as in a solid solution, would usually lower the conductivity, and greatly if their masses differ widely.", "Wavevectors q are in the reciprocal axes of the conventional cell.", "The remaining notes are on the crystal's structure and ground state.", "The gap in r²SCAN is typically 20 to 30% too narrow, by our tests."], "caution": "Some of these results are doubtful; see the notes after them.", "structure": {"cell": {"a": 8.68, "c": 5.389}, "sites": [["Sr", "6h", 0.372, 0.0655, 0.25], ["Co", "2c", "1/3", "2/3", 0.25], ["C", "6h", 0.1492, 0.6957, 0.25], ["N", "6h", 0.0236, 0.7248, 0.25]], "relaxed_in": "r²SCAN", "starting_structure": "a calculated one from the Materials Project"}, "values": {"conductivity_W_per_m_K": null}, "ground_state": {"method": "r²SCAN", "program": "dft", "energy_above_hull_meV_per_atom": 0, "magnetic_order": "none"}, "notes_on_the_results": {"notes": ["The conductivity isn't settled, since the calculation gives its phonons a mean width of 11.7% of their frequencies, which is too wide for the method, whose limit is 8%. That width may be the method's error, since the crystal has stiff bonds, with phonons up to 1776 cm⁻¹, and where such bonds swing, as in a molecular ion, this method can overstate four-phonon scattering. Without four-phonon scattering, whose calculated rates are unsure once they are so high, the mean width would be 3.0%. The fitted force constants give no imaginary phonon.", "The solution itself came to 1.16 W/(m K), as a mean over directions. That and the figures below may be far off, and count as no values. In our tests, crystals that were too anharmonic mostly came out at 0.4 to 0.9 times their measured conductivities, but CuI at 4 times. The force constants were fitted to the forces in 70 randomly displaced supercells, with Born charges found by perturbation theory with r²SCAN.", "By direction, the solution came to 1.03 W/(m K) in the plane of a and b, and 1.42 along c.", "The heat capacity is 2.07 MJ/(m³ K). In displacements as large as classical thermal motion's, the cubic forces are 24% of the harmonic ones. The strongest bonds set that figure, which says little of a loosely held atom. Over all the modes, most of which carry little heat, the phonons' widths are on average 11.7% of their frequencies, and would be 3.0% without four-phonon scattering. Four-phonon collisions make 42% of the scattering of those that carry the heat.", "Half of the heat is carried by phonons below 44 cm⁻¹, and nine tenths below 121, in a spectrum that reaches 1776 and whose widest gap runs from 633 to 1665. Half is carried by free paths of over 12 nm, in modes that hold 0.50% of the heat capacity. Half is carried by phonons that are faster than 2.4 km/s, and half by those that live longer than 3.1 ps. These medians follow whichever modes still carry the heat, so more scattering can raise them.", "By frequency, in steps of 20 cm⁻¹ from zero, the shares of the heat are 22, 18, 25, 9, 4, 13 and 6%, with 5% above 140. By branch, counted from the lowest at each wavevector, the first 6 carry 19, 36, 14, 3, 1 and 1%, and the other 54 together 27%.", "These are the 8 modes with the largest shares of the heat on this mesh of 441 wavevectors, each with its number of equivalent wavevectors, its frequency, speed and lifetime, and their joint share: branch 2 at q = (1/7, 0, 0), ×6, 16 cm⁻¹, 2.4 km/s, 61 ps, 13.0%; branch 3 at q = (1/7, 0, 1/9), ×12, 47 cm⁻¹, 5.0 km/s, 3.1 ps, 5.2%; branch 2 at q = (1/7, 0, 1/9), ×12, 33 cm⁻¹, 3.5 km/s, 5.2 ps, 4.5%; branch 2 at q = (0, 0, 1/9), ×2, 17 cm⁻¹, 2.4 km/s, 43 ps, 3.8%; branch 1 at q = (0, 0, 1/9), ×2, 17 cm⁻¹, 2.4 km/s, 43 ps, 3.8%; branch 3 at q = (0, 0, 1/9), ×2, 41 cm⁻¹, 5.8 km/s, 6.5 ps, 3.2%; branch 1 at q = (1/7, 0, 1/9), ×12, 22 cm⁻¹, 2.4 km/s, 6.5 ps, 2.5%; branch 2 at q = (1/7, 1/7, 1/9), ×12, 44 cm⁻¹, 3.5 km/s, 3.6 ps, 2.3%. The modes nearest Γ also stand for the longer waves that the mesh misses, so their shares, and those of the lowest frequencies, depend on the mesh. The four-phonon rates are sampled at random, so the lifetime and share of a mode that is scattered mostly that way can be far off.", "It would be 67% higher without four-phonon scattering, the same with one isotope of each element, and the same by relaxation times, which treat every collision as resisting the flow. Tunnelling between modes gives 35% of it, or 0.40 W/(m K), which is left out of the shares of the heat above. Our own correction for the longest sound waves, which phono3py's mesh samples poorly, gives 11% of the conductivity. In grains of 100 nm, whose walls scatter every phonon, it is 1.00 W/(m K), or 86% as much. Of the heat in those grains, tunnelling aside, half is carried below 50 cm⁻¹ and nine tenths below 124, and the lowest three branches carry 61%. With the bulk crystal's tunnelling, the conductivity within such a grain is 0.89 W/(m K) along a, 0.89 along b and 1.22 along c. Tunnelling isn't calculated again for the mean values without four-phonon scattering, with one isotope of each element and in grains, but is held at 0.40 W/(m K).", "By the fitted force constants, the lowest optical mode at Γ is 60 cm⁻¹, moving the atoms mostly perpendicular to c, with 49% of its kinetic energy on Sr, 24% on N and 18% on Co; and the lowest mode of the waves that double the cell, at M, is 40 cm⁻¹, moving the atoms mostly perpendicular to c, with 77% of its kinetic energy on Sr and 11% on Co. Under 40 cm⁻¹ the fit can be off by tens of cm⁻¹, and can hide a weak instability.", "At 600 K its phonons are strongly damped. Heat then also shifts their frequencies, which is left out, and can change the value by a third or more. The widths and the four-phonon share may be too high, and the conductivity too low, since the crystal has stiff bonds, with phonons up to 1776 cm⁻¹, and where such bonds swing, as in a molecular ion, this method can overstate four-phonon scattering.", "A separate calculation of its harmonic spectrum, by frozen waves, found no imaginary mode at its own wavevectors."]}, "run_times": {"this_property": ["Drawing of randomly displaced supercells: 2 s on 4 vCPUs (AMD EPYC).", "r²SCAN single point, 74 runs: from 12 s (60 atoms, 6 k-points) to 44 s (100 atoms, 9 k-points) on 16 vCPUs (AMD EPYC), summing to 28 min.", "r²SCAN DFPT permittivity and Born charges with their ground state (20 atoms, 45 k-points, further k-points of its own for the field's response): 19 s on 16 vCPUs (AMD EPYC).", "phono3py and FourPhonon, phonon Boltzmann transport with three-phonon scattering and randomly sampled four-phonon processes, after a fit of force constants to given forces (20 atoms, 441 three-phonon q-points): 3.5 min on 16 vCPUs (AMD EPYC).", "Together these used 8.5 vCPU-hours."]}}